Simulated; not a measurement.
{"formula": "KBaPSe4", "space_group": "Pnma", "property": "infrared spectrum", "method": {"name": "r²SCAN+rVV10, from the harmonic vibrations at Γ and the Born charges, with the response to a field in r²SCAN", "program": "dft", "known_error": "In our tests of r²SCAN on 200 measured infrared and Raman lines of 41 crystals, half of the frequencies were within 1.6% and nine in ten within 7%, soft ones worst, but no intensity was compared with a measurement."}, "notes": ["By symmetry, the optical modes are 13Ag + 8B1g + 13B2g + 8B3g, seen in Raman spectra alone; 12B1u + 7B2u + 12B3u, seen in infrared spectra alone; and 8Au, seen in neither.", "Only a few kinds of bond are examined in naming a mode's motion, so it may also stretch others.", "The lines are at their harmonic, transverse frequencies. Stability away from Γ wasn't calculated. Intensities are areas, averaged over directions and for a mole of the formula as it's written. A relative one has the largest as 100, and is null where symmetry forbids the line. Brackets give the direction of the field that is absorbed. Only the main shares of the kinetic energy are given.", "The remaining notes are on the crystal's structure and ground state.", "The gap in r²SCAN+rVV10 is typically 20 to 30% too narrow, by our tests."], "caution": "Some of these results are doubtful; see the notes after them.", "values": {"infrared_active_lines": 31, "strongest_line_cm-1": 436, "its_intensity_km_per_mol": 271, "total_intensity_km_per_mol": 1030, "highest_polar_longitudinal_frequency_cm-1": 460, "lines": [{"frequency_cm-1": 19, "symmetry": "B2u (∥ b)", "relative_intensity": 0, "raman_active": false, "kinetic_energy": "Se 99%", "motion": "turns PSe₄ groups"}, {"frequency_cm-1": 23, "symmetry": "B3g", "relative_intensity": null, "raman_active": true, "kinetic_energy": "Se 59%, Ba 28%", "motion": "shifts PSe₄ groups"}, {"frequency_cm-1": 24, "symmetry": "B3g", "relative_intensity": null, "raman_active": true, "kinetic_energy": "Se 95%", "motion": "turns PSe₄ groups"}, {"frequency_cm-1": 27, "symmetry": "B1g", "relative_intensity": null, "raman_active": true, "kinetic_energy": "Se 91%", "motion": "turns PSe₄ groups"}, {"frequency_cm-1": 29, "symmetry": "Ag", "relative_intensity": null, "raman_active": true, "kinetic_energy": "Se 65%, Ba 16%"}, {"frequency_cm-1": 30, "symmetry": "Au", "relative_intensity": null, "raman_active": false, "kinetic_energy": "Se 92%", "motion": "turns PSe₄ groups"}, {"frequency_cm-1": 43, "symmetry": "Au", "relative_intensity": null, "raman_active": false, "kinetic_energy": "Se 80%", "motion": "shifts PSe₄ groups"}, {"frequency_cm-1": 45, "symmetry": "B2g", "relative_intensity": null, "raman_active": true, "kinetic_energy": "Se 59%, K 34%"}, {"frequency_cm-1": 48, "symmetry": "B2u (∥ b)", "relative_intensity": 14, "raman_active": false, "kinetic_energy": "Se 71%, Ba 28%", "motion": "turns PSe₄ groups"}, {"frequency_cm-1": 49, "symmetry": "Ag", "relative_intensity": null, "raman_active": true, "kinetic_energy": "Se 67%, Ba 25%", "motion": "shifts PSe₄ groups"}, {"frequency_cm-1": 49, "symmetry": "B1u (∥ c)", "relative_intensity": 0, "raman_active": false, "kinetic_energy": "Se 65%, K 18%", "motion": "shifts PSe₄ groups"}, {"frequency_cm-1": 52, "symmetry": "B3u (∥ a)", "relative_intensity": 2, "raman_active": false, "kinetic_energy": "Se 57%, K 33%"}, {"frequency_cm-1": 53, "symmetry": "B1g", "relative_intensity": null, "raman_active": true, "kinetic_energy": "Se 74%, Ba 16%", "motion": "shifts PSe₄ groups"}, {"frequency_cm-1": 56, "symmetry": "B3g", "relative_intensity": null, "raman_active": true, "kinetic_energy": "Se 58%, Ba 37%"}, {"frequency_cm-1": 63, "symmetry": "B1g", "relative_intensity": null, "raman_active": true, "kinetic_energy": "Ba 68%, Se 22%"}, {"frequency_cm-1": 63, "symmetry": "Au", "relative_intensity": null, "raman_active": false, "kinetic_energy": "Ba 49%, Se 36%"}, {"frequency_cm-1": 65, "symmetry": "B1u (∥ c)", "relative_intensity": 0, "raman_active": false, "kinetic_energy": "K 40%, Se 33%, Ba 26%"}, {"frequency_cm-1": 65, "symmetry": "Ag", "relative_intensity": null, "raman_active": true, "kinetic_energy": "Ba 45%, Se 38%"}, {"frequency_cm-1": 67, "symmetry": "B2g", "relative_intensity": null, "raman_active": true, "kinetic_energy": "Se 71%, Ba 24%"}, {"frequency_cm-1": 69, "symmetry": "Au", "relative_intensity": null, "raman_active": false, "kinetic_energy": "Se 68%, Ba 29%", "motion": "turns PSe₄ groups"}, {"frequency_cm-1": 70, "symmetry": "B2u (∥ b)", "relative_intensity": 0, "raman_active": false, "kinetic_energy": "Se 47%, Ba 33%, K 20%"}, {"frequency_cm-1": 70, "symmetry": "Ag", "relative_intensity": null, "raman_active": true, "kinetic_energy": "K 81%"}, {"frequency_cm-1": 71, "symmetry": "B3u (∥ a)", "relative_intensity": 2, "raman_active": false, "kinetic_energy": "Se 42%, Ba 32%, K 25%"}, {"frequency_cm-1": 75, "symmetry": "B2g", "relative_intensity": null, "raman_active": true, "kinetic_energy": "Ba 35%, K 31%, Se 30%"}, {"frequency_cm-1": 76, "symmetry": "B3g", "relative_intensity": null, "raman_active": true, "kinetic_energy": "Se 63%, Ba 19%, K 18%"}, {"frequency_cm-1": 77, "symmetry": "B3u (∥ a)", "relative_intensity": 10, "raman_active": false, "kinetic_energy": "Se 50%, K 38%"}, {"frequency_cm-1": 78, "symmetry": "B1g", "relative_intensity": null, "raman_active": true, "kinetic_energy": "Se 92%", "motion": "turns PSe₄ groups"}, {"frequency_cm-1": 80, "symmetry": "B1u (∥ c)", "relative_intensity": 0, "raman_active": false, "kinetic_energy": "Se 45%, K 45%"}, {"frequency_cm-1": 84, "symmetry": "B2g", "relative_intensity": null, "raman_active": true, "kinetic_energy": "Se 44%, K 39%"}, {"frequency_cm-1": 90, "symmetry": "B2g", "relative_intensity": null, "raman_active": true, "kinetic_energy": "Ba 51%, Se 43%"}, {"frequency_cm-1": 91, "symmetry": "B2u (∥ b)", "relative_intensity": 28, "raman_active": false, "kinetic_energy": "K 66%, Se 28%"}, {"frequency_cm-1": 92, "symmetry": "B3g", "relative_intensity": null, "raman_active": true, "kinetic_energy": "K 65%, Se 28%"}, {"frequency_cm-1": 92, "symmetry": "Ag", "relative_intensity": null, "raman_active": true, "kinetic_energy": "Se 62%, K 21%"}, {"frequency_cm-1": 93, "symmetry": "Au", "relative_intensity": null, "raman_active": false, "kinetic_energy": "K 77%, Se 16%"}, {"frequency_cm-1": 93, "symmetry": "B3u (∥ a)", "relative_intensity": 0, "raman_active": false, "kinetic_energy": "K 44%, Ba 29%, Se 27%"}, {"frequency_cm-1": 94, "symmetry": "B1g", "relative_intensity": null, "raman_active": true, "kinetic_energy": "K 78%"}, {"frequency_cm-1": 98, "symmetry": "B1u (∥ c)", "relative_intensity": 32, "raman_active": false, "kinetic_energy": "K 55%, Ba 24%, Se 20%"}, {"frequency_cm-1": 98, "symmetry": "B2g", "relative_intensity": null, "raman_active": true, "kinetic_energy": "K 61%, Se 33%"}, {"frequency_cm-1": 100, "symmetry": "B3u (∥ a)", "relative_intensity": 25, "raman_active": false, "kinetic_energy": "K 41%, Ba 33%, Se 24%"}, {"frequency_cm-1": 100, "symmetry": "Ag", "relative_intensity": null, "raman_active": true, "kinetic_energy": "K 59%, Ba 24%, Se 16%"}, {"frequency_cm-1": 104, "symmetry": "B1u (∥ c)", "relative_intensity": 0, "raman_active": false, "kinetic_energy": "Se 47%, Ba 31%, K 21%"}, {"frequency_cm-1": 105, "symmetry": "Ag", "relative_intensity": null, "raman_active": true, "kinetic_energy": "Se 57%, Ba 35%"}, {"frequency_cm-1": 113, "symmetry": "B3u (∥ a)", "relative_intensity": 0, "raman_active": false, "kinetic_energy": "Ba 45%, Se 37%"}, {"frequency_cm-1": 114, "symmetry": "B1u (∥ c)", "relative_intensity": 14, "raman_active": false, "kinetic_energy": "Ba 51%, Se 35%"}, {"frequency_cm-1": 114, "symmetry": "Au", "relative_intensity": null, "raman_active": false, "kinetic_energy": "Se 97%", "motion": "bends PSe₄ groups"}, {"frequency_cm-1": 115, "symmetry": "B1g", "relative_intensity": null, "raman_active": true, "kinetic_energy": "Se 98%", "motion": "bends PSe₄ groups"}, {"frequency_cm-1": 115, "symmetry": "B2g", "relative_intensity": null, "raman_active": true, "kinetic_energy": "Ba 47%, Se 26%, K 25%"}, {"frequency_cm-1": 122, "symmetry": "B2u (∥ b)", "relative_intensity": 2, "raman_active": false, "kinetic_energy": "Se 85%", "motion": "bends PSe₄ groups"}, {"frequency_cm-1": 124, "symmetry": "B3g", "relative_intensity": null, "raman_active": true, "kinetic_energy": "Se 89%", "motion": "bends PSe₄ groups"}, {"frequency_cm-1": 131, "symmetry": "B3u (∥ a)", "relative_intensity": 6, "raman_active": false, "kinetic_energy": "Se 87%", "motion": "bends PSe₄ groups"}, {"frequency_cm-1": 134, "symmetry": "B1u (∥ c)", "relative_intensity": 0, "raman_active": false, "kinetic_energy": "Se 84%", "motion": "bends PSe₄ groups"}, {"frequency_cm-1": 135, "symmetry": "B2g", "relative_intensity": null, "raman_active": true, "kinetic_energy": "Se 75%, Ba 24%", "motion": "bends PSe₄ groups"}, {"frequency_cm-1": 140, "symmetry": "Ag", "relative_intensity": null, "raman_active": true, "kinetic_energy": "Se 70%, Ba 30%"}, {"frequency_cm-1": 144, "symmetry": "B1g", "relative_intensity": null, "raman_active": true, "kinetic_energy": "Se 91%", "motion": "bends PSe₄ groups"}, {"frequency_cm-1": 145, "symmetry": "B3g", "relative_intensity": null, "raman_active": true, "kinetic_energy": "Se 91%", "motion": "bends PSe₄ groups"}, {"frequency_cm-1": 145, "symmetry": "Au", "relative_intensity": null, "raman_active": false, "kinetic_energy": "Se 92%", "motion": "bends PSe₄ groups"}, {"frequency_cm-1": 147, "symmetry": "B2u (∥ b)", "relative_intensity": 0, "raman_active": false, "kinetic_energy": "Se 91%", "motion": "bends PSe₄ groups"}, {"frequency_cm-1": 150, "symmetry": "B1u (∥ c)", "relative_intensity": 0, "raman_active": false, "kinetic_energy": "Se 91%", "motion": "bends PSe₄ groups"}, {"frequency_cm-1": 150, "symmetry": "Ag", "relative_intensity": null, "raman_active": true, "kinetic_energy": "Se 90%", "motion": "bends PSe₄ groups"}, {"frequency_cm-1": 153, "symmetry": "B2g", "relative_intensity": null, "raman_active": true, "kinetic_energy": "Se 90%", "motion": "bends PSe₄ groups"}, {"frequency_cm-1": 154, "symmetry": "B3u (∥ a)", "relative_intensity": 1, "raman_active": false, "kinetic_energy": "Se 93%", "motion": "bends PSe₄ groups"}, {"frequency_cm-1": 164, "symmetry": "Ag", "relative_intensity": null, "raman_active": true, "kinetic_energy": "Se 94%", "motion": "bends PSe₄ groups"}, {"frequency_cm-1": 168, "symmetry": "B1u (∥ c)", "relative_intensity": 3, "raman_active": false, "kinetic_energy": "Se 88%", "motion": "bends PSe₄ groups"}, {"frequency_cm-1": 170, "symmetry": "B2g", "relative_intensity": null, "raman_active": true, "kinetic_energy": "Se 96%", "motion": "bends PSe₄ groups"}, {"frequency_cm-1": 173, "symmetry": "B3u (∥ a)", "relative_intensity": 3, "raman_active": false, "kinetic_energy": "Se 89%", "motion": "bends PSe₄ groups"}, {"frequency_cm-1": 237, "symmetry": "B2g", "relative_intensity": null, "raman_active": true, "kinetic_energy": "Se 100%", "motion": "stretches P–Se symmetrically"}, {"frequency_cm-1": 238, "symmetry": "B3u (∥ a)", "relative_intensity": 0, "raman_active": false, "kinetic_energy": "Se 100%", "motion": "stretches P–Se symmetrically"}, {"frequency_cm-1": 239, "symmetry": "Ag", "relative_intensity": null, "raman_active": true, "kinetic_energy": "Se 100%", "motion": "stretches P–Se symmetrically"}, {"frequency_cm-1": 239, "symmetry": "B1u (∥ c)", "relative_intensity": 0, "raman_active": false, "kinetic_energy": "Se 100%", "motion": "stretches P–Se symmetrically"}, {"frequency_cm-1": 430, "symmetry": "B1g", "relative_intensity": null, "raman_active": true, "kinetic_energy": "P 81%, Se 18%", "motion": "stretches P–Se antisymmetrically"}, {"frequency_cm-1": 432, "symmetry": "Ag", "relative_intensity": null, "raman_active": true, "kinetic_energy": "P 83%, Se 17%", "motion": "stretches P–Se antisymmetrically"}, {"frequency_cm-1": 434, "symmetry": "Au", "relative_intensity": null, "raman_active": false, "kinetic_energy": "P 82%, Se 18%", "motion": "stretches P–Se antisymmetrically"}, {"frequency_cm-1": 436, "symmetry": "B1u (∥ c)", "relative_intensity": 4, "raman_active": false, "kinetic_energy": "P 83%, Se 17%", "motion": "stretches P–Se antisymmetrically"}, {"frequency_cm-1": 436, "symmetry": "B2u (∥ b)", "relative_intensity": 100, "raman_active": false, "kinetic_energy": "P 82%, Se 18%", "motion": "stretches P–Se antisymmetrically"}, {"frequency_cm-1": 436, "symmetry": "B2g", "relative_intensity": null, "raman_active": true, "kinetic_energy": "P 84%, Se 16%", "motion": "stretches P–Se antisymmetrically"}, {"frequency_cm-1": 439, "symmetry": "B3u (∥ a)", "relative_intensity": 3, "raman_active": false, "kinetic_energy": "P 83%, Se 17%", "motion": "stretches P–Se antisymmetrically"}, {"frequency_cm-1": 441, "symmetry": "B3g", "relative_intensity": null, "raman_active": true, "kinetic_energy": "P 83%, Se 17%", "motion": "stretches P–Se antisymmetrically"}, {"frequency_cm-1": 444, "symmetry": "Ag", "relative_intensity": null, "raman_active": true, "kinetic_energy": "P 84%, Se 15%", "motion": "stretches P–Se antisymmetrically"}, {"frequency_cm-1": 446, "symmetry": "B1u (∥ c)", "relative_intensity": 67, "raman_active": false, "kinetic_energy": "P 84%, Se 16%", "motion": "stretches P–Se antisymmetrically"}, {"frequency_cm-1": 450, "symmetry": "B3u (∥ a)", "relative_intensity": 59, "raman_active": false, "kinetic_energy": "P 83%, Se 17%", "motion": "stretches P–Se antisymmetrically"}, {"frequency_cm-1": 458, "symmetry": "B2g", "relative_intensity": null, "raman_active": true, "kinetic_energy": "P 82%, Se 18%", "motion": "stretches P–Se antisymmetrically"}]}, "structure": {"cell": {"a": 12.119, "b": 6.987, "c": 10.219}, "sites": [["K", "4c", 0.1211, 0.25, 0.1683], ["Ba", "4c", 0.1448, 0.25, 0.6156], ["P", "4c", 0.3206, 0.25, 0.897], ["Se", "4c", 0.4202, 0.25, 0.0788], ["Se", "4c", 0.4189, 0.25, 0.7154], ["Se", "8d", 0.2142, 0.5043, 0.893]], "relaxed_in": "r²SCAN+rVV10", "starting_structure": "a measured one from the Crystallography Open Database"}, "ground_state": {"method": "r²SCAN+rVV10", "program": "dft", "energy_above_hull_meV_per_atom": 0, "magnetic_order": "none"}, "notes_on_the_results": {"notes": ["The Born charges, as means over directions and each element's atoms, are 1.28 for K, 2.50 for Ba, 2.07 for P and −1.46 for Se. A line's dipole needn't follow from the mean Born charges, since their principal values run from 1.03 to 1.55 for K and from −2.26 to −0.72 for Se.", "The lowest vibration at Γ, at 19 cm⁻¹, is too near zero to tell whether the crystal would distort."]}, "run_times": {"this_property": ["r²SCAN+rVV10 finite-difference Γ-point phonons with their ground state (28 atoms, 45 k-points): 25 s on one H100 GPU.", "r²SCAN+rVV10 finite-difference Γ-point phonons with their ground state (28 atoms, 96 k-points): 27 min on 16 vCPUs (AMD EPYC).", "r²SCAN DFPT permittivity and Born charges with their ground state (28 atoms, 45 k-points, 96-point k-mesh for the density and further k-points of its own for the field's response): 9.7 min on 16 vCPUs (AMD EPYC).", "Together these used 9.7 vCPU-hours and 25 s of an H100."]}}